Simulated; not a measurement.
{"formula": "MgNi2In4", "space_group": "R-3m", "property": "orbital make-up of the electronic states", "method": {"name": "r²SCAN, with Löwdin's projections of the states", "program": "our DFT code", "known_error": "In our tests on 61 crystals, our DFT code and VASP agreed within 0.05 eV on a centre and 1 point on a share nine times in ten, but another choice of orbitals often changes a share by 10 to 60% of itself, and typically moves a centre by 0.1 eV, or by 0.3 for an early metal's d and 0.7 for a metal's p."}, "notes": ["Our DFT code projects the states on free atoms' orbitals, made orthogonal by Löwdin's method, and our own script averages over energy, so counts and shares are approximate.", "A shell's centre is the mean energy of the middle 80% of its filled states, over all its element's atoms, and its marks are the means around their 10% and 90% points. Its count includes its share of the bonds, so a formally empty shell has one too.", "Energies are from the Fermi level, and states are counted down to −12 eV, or −17 for In 5s and In 5p. A shell may have gaps between its marks, so its centre is a mean and needn't be a level. Weight in a distant band can pull a mark far out, and the centre too.", "Densities of states are of both spins, and are converged to about 5%, except beside narrow peaks and in dips. Those at the Fermi level are averaged over about 0.1 eV, so beside a steep edge they take in its tail.", "The rest of the states lies in shells that aren't named, such as most elements' outer s, or in no orbital, as between the atoms. Most metals' empty p shells aren't projected on, so their neighbours' counts and shares take in part of that weight.", "These states are calculated without spin–orbit coupling, which would split In 5p."], "structure": {"cell": {"a": 4.323, "c": 26.901}, "sites": [["Mg", "3a", 0, 0, 0], ["Ni", "6c", 0, 0, 0.0984], ["In", "6c", 0, 0, 0.1989], ["In", "6c", 0, 0, 0.4009]], "relaxed_in": "r²SCAN", "starting_structure": "a calculated one from the Alexandria database"}, "values": {"filled_shells": {"Ni 3d": {"electrons_per_atom": 9.0, "centre_eV": -1.72, "lower_mark_eV": -2.6, "upper_mark_eV": -0.9}, "In 5s": {"electrons_per_atom": 1.2, "centre_eV": -5.53, "lower_mark_eV": -8.5, "upper_mark_eV": -1.9}, "In 5p": {"electrons_per_atom": 2.2, "centre_eV": -3.02, "lower_mark_eV": -7.1, "upper_mark_eV": -0.5}}, "states_at_the_fermi_level_per_eV_per_atom": 0.46, "mean_states_per_eV_per_atom_in_ranges_from_the_fermi_level": {"−1.5 to 0 eV": 0.8, "−0.3 to 0 eV": 0.45, "0 to 0.3 eV": 0.43, "0 to 1.5 eV": 0.36}, "shares_at_the_fermi_level_percent": {"In 5p": 54, "Ni 3d": 29, "In 5s": 8, "the rest": 8}, "states_at_the_fermi_level_per_eV_per_atom_of_its_element": {"Ni 3d": 0.47, "In 5s": 0.063, "In 5p": 0.43}}, "ground_state": {"method": "r²SCAN", "program": "our DFT code", "energy_above_hull_meV_per_atom": 65, "magnetic_order": "none"}, "notes_on_the_results": {"notes": ["Within 1.5 eV of the Fermi level the density of states, per eV and atom and averaged over about 0.1 eV, is highest (3.50) at the lower end of that range. Within 1.5 eV of the Fermi level it is lowest (0.27) at +1.20 eV."]}, "run_times": {"this_property": ["Our DFT code, r²SCAN single point with density of states (7 atoms, 10×10×10 k-mesh, 18×18×18 k-mesh for the density of states): 28 s on 16 vCPUs (AMD EPYC)."]}}